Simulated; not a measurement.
{"material": "A free film of polar orthorhombic (Pca2₁) ZrO2 with (101) faces, 8 layers of cations thick, at -3% biaxial strain, with 1 × (OH⁻ added on the polarisation's positive face and H⁺ added on its negative one) in the cell", "series": ["A free film of polar orthorhombic (Pca2₁) ZrO2 with (101) faces, 8 layers of cations thick, with 1 × (OH⁻ added on the polarisation's positive face and H⁺ added on its negative one) in the cell. What changes is the strain.", "A free film of polar orthorhombic (Pca2₁) ZrO2 with (101) faces, 8 layers of cations thick, at -3% biaxial strain. What changes is what cancels the polarisation's bound charge.", "A free film of a compound in the phase polar orthorhombic (Pca2₁) with (101) faces, 8 layers of cations thick, at -3% biaxial strain, with 1 × (OH⁻ added on the polarisation's positive face and H⁺ added on its negative one) in the cell. What changes is the compound."], "method": "Plane-wave PAW DFT in VASP 6.6.1, with static nuclei and a 600 eV cutoff, on a neutral periodic film of Zr16O33H2 with 14 Å of vacuum and a dipole correction. It was cut from the crystal's r²SCAN+rVV10 structure (indexed on a cell of 5.273, 5.062 and 5.085 Å at 90.0°, 90.0° and 90.0°), with a face of 4.910 × 7.106 Å at 90.0°. Energies are on a 2×1 k-mesh that is shifted off Γ. Levels are on a 2×2 one with Γ, which can miss a band's edge, and so are HSE06's energies, as differences from r²SCAN+rVV10's. One-shot HSE06 is HSE06's energy and levels on r²SCAN+rVV10's orbitals, without self-consistency. There is no vibrational energy, substrate or electrode. The learned potential PET-MAD, with an electrostatic term of ours, relaxed 792 arrangements of a face on 1 cut of the crystal, with the inside held, and then 29 whole films. It also relaxed 2 starts made from the forms that like films take at another thickness or strain, in a smaller cell or in a like compound. With steps from PET-MAD, r²SCAN+rVV10 relaxed 1 structure. No larger cell was searched, and no other phase unless this film or a like one fell into it. Every atom was free, with no symmetry. The other functionals' values are single points on that structure and on its crystal's. By our own marks, a film keeps its phase if at most a twentieth of its middle layers' bonds break, as few are new, and as vectors they lie within 0.35 Å of the crystal's on average. A bond that moves by over 1.2 Å counts as broken.", "known_errors": ["We have no measured energy for this sort of ending.", "The crystals' ionisation energies in HSE06, one-shot or self-consistent, against 9 from photoemission on oxides and GaN: 7% off on average (our mark is 10%), and 3 are too large in size; the changes between them are 71% off (mark 50%), and 24 of 27 go the right way. This missed our marks.", "A search with twice the effort, from another seed, found a lower form, by over 0.02 J/m², in 3 of 34 films with an ending or moved ions that keep their phase. The largest gain was 0.09 J/m², or 8% of their mean surface energy.", "The records give the forms so found, but a film with no such start may have missed as much.", "With hydrogen on the faces, the levels depend on which of several nearly tied arrangements is lowest. In 33 of our first 94 watered films with several forms, those within 0.1 eV of each other differed by over 0.5 eV in the vacuum's step, and by up to 1.9 eV, or 30% of an ionisation energy.", "In PBEsol, Quantum ESPRESSO's energies for each area differ from VASP's by 1.1% on average, in 82 of our bare films.", "On average over the 319 of our bare ZrO2 films that had both, one-shot HSE06 differs from self-consistent HSE06 by 0.2% in the energy for each area, +0.05 eV (+0.6%) in the ionisation energy and +0.12 eV (+2.4%) in the gap."], "doubts": ["Some of these results are doubtful; see the notes after them."], "thickness_at_the_crystal's_density_nm": 1.5, "r²SCAN+rVV10_phase": "Of the 81 bonds that its middle has as cut, it has broken 0, and it has made 0 new. As vectors they lie 0.10 Å from the crystal's. The coordination there is 6.7. So it keeps its phase.", "energies": {"about": "The film's energy over that of its crystal under the same strain and the gases, for the area of its two faces, so it's their mean. The cell takes up 1 H2O, as free molecules at 0 K.", "surface_energy_J_per_m2": {"r²SCAN+rVV10": 1.287, "r²SCAN": 1.084, "PBEsol": 1.03, "LDA": 1.194, "one-shot HSE06": 1.044, "HSE06": 1.042, "spread_as_percent_of_the_main_value": 20}, "the_compound's_usual_phase": "monoclinic (P2₁/c)", "the_film's_energy_over_that_phase's_crystal_and_the_gases_meV_per_cation": {"r²SCAN+rVV10": 462.2, "r²SCAN": 432.7, "PBEsol": 393.7, "LDA": 394.0, "one-shot HSE06": 418.3, "HSE06": 418.5}, "its_own_crystal's_part_of_that_meV_per_cation": {"r²SCAN+rVV10": 111.8, "r²SCAN": 137.6, "PBEsol": 113.3, "LDA": 69.0, "one-shot HSE06": 134.3, "HSE06": 134.9}, "energy_of_the_change_from_the_bare_film_eV": {"for": "each pair of charges", "r²SCAN+rVV10": -2.95, "r²SCAN": -2.541, "PBEsol": -2.665, "LDA": -3.477, "one-shot HSE06": -2.286, "HSE06": -2.274, "methods_agree_on_the_sign": "yes"}}, "r²SCAN+rVV10_stress": {"about": "The film's stress beyond its crystal's, as the mean of its two faces. It's positive where a face would shrink, and x is along the cell's first axis.", "surface_stress_N_per_m": {"xx": 1.82, "yy": 5.19, "xy": -1.24}, "the_crystal's_own_GPa": {"xx": -12.82, "yy": -12.34, "xy": 0.06}}, "r²SCAN+rVV10_polarisation": {"the_crystal's_bound_charge_by_formal_charges": "0.99 e on each face of the cell (45 μC/cm²), positive on the bottom", "opposite_charge_of_the_moved_ions_e": 1, "cations'_mean_shift_against_the_anions_along_x_y_and_the_normal_A": {"in_the_crystal": [0.0, -0.21, -0.233], "in_the_film's_middle": [0.0, -0.238, -0.253]}, "about_that_shift": "The film's is the crystal's, plus the mean change in each middle cation's offset from the centre of the 8 anions that are its nearest in the unstrained crystal.", "that_shift_in_the_middle_along_the_crystal's_as_percent_of_it": 111}, "levels_eV": {"the_top's_vacuum_over_the_bottom's": {"r²SCAN+rVV10": 0.07, "r²SCAN": 0.06, "PBEsol": 0.08, "LDA": 0.11, "HSE06": 0.02}, "about_the_edges": "Against the vacuum beside each face. The film's own edges are its last filled and first empty levels, wherever in the film they lie. The crystal's edges are those of the bulk, placed by the mean potential at the middle layers' cations, so they leave out surface states and confinement.", "the_film's_own_edges": {"r²SCAN+rVV10": {"top": {"ionisation_energy": 6.11, "electron_affinity": 2.25}, "bottom": {"ionisation_energy": 6.04, "electron_affinity": 2.18}, "gap": 3.86}, "one-shot HSE06": {"top": {"ionisation_energy": 6.87, "electron_affinity": 1.83}, "bottom": {"ionisation_energy": 6.8, "electron_affinity": 1.75}, "gap": 5.04}, "HSE06": {"top": {"ionisation_energy": 6.79, "electron_affinity": 1.8}, "bottom": {"ionisation_energy": 6.77, "electron_affinity": 1.78}, "gap": 4.99}}, "the_crystal's_edges": {"r²SCAN+rVV10": {"top": {"ionisation_energy": 6.4, "electron_affinity": 2.01}, "bottom": {"ionisation_energy": 6.33, "electron_affinity": 1.94}, "gap": 4.39}, "one-shot HSE06": {"top": {"ionisation_energy": 7.15, "electron_affinity": 1.56}, "bottom": {"ionisation_energy": 7.08, "electron_affinity": 1.49}, "gap": 5.59}, "HSE06": {"top": {"ionisation_energy": 7.04, "electron_affinity": 1.54}, "bottom": {"ionisation_energy": 7.02, "electron_affinity": 1.52}, "gap": 5.5}}}, "r²SCAN+rVV10_structure": {"about": "Coordinations are Hoppe's effective ones, with their weighted bond lengths. An anion's charge is Bader's, with its hydrogens'. A face's anions are those down to 1.2 Å under its outer layer of cations.", "space_group_within_0.05_A": "P1", "its_cut_leaves_two_like_faces": false, "the_crystal": {"coordination": 6.7, "bond_A": 2.126, "bader_charge_e": 2.67, "anions": ["4 O on 3 cations at 2.10 Å, -1.33 e", "4 O on 4 cations at 2.17 Å, -1.34 e"]}, "layers_of_cations_from_the_top": {"coordination": [5.1, 6.3, 6.7, 6.7, 6.7, 6.8, 6.7, 5.2], "bond_A": [2.068, 2.115, 2.126, 2.126, 2.127, 2.138, 2.154, 2.068], "bader_charge_e": [2.61, 2.66, 2.67, 2.67, 2.67, 2.68, 2.65, 2.61]}, "spacings_between_them_A": [1.721, 1.958, 1.858, 1.882, 1.882, 1.853, 1.739], "their_changes_from_the_crystal's_percent": [-8.5, 4.1, -1.2, 0.1, 0.1, -1.5, -7.5], "each_face's_anions_and_any_foreign_ones_inside": {"top": ["1 O on 2 cations at 1.97 Å, -1.25 e", "3 O on 3 cations at 2.13 Å, -1.31 e", "1 OH on 2 cations at 2.22 Å, -0.71 e"], "bottom": ["1 O on 2 cations at 2.01 Å, -1.27 e", "2 O on 3 cations at 2.19 Å, -1.33 e", "1 OH on 2 cations at 2.23 Å, -0.70 e"]}, "cell_A": [[4.91, 0.0, 0.0], [0.0, 7.106, 0.0], [0.0, 0.0, 29.2]], "fractional_positions": {"O": "0.9065 0.9538 0.7609; 0.5658 0.4528 0.7324; 0.0740 0.5857 0.7230; 0.4585 0.9718 0.7227; 0.0698 0.2047 0.6929; 0.4613 0.7103 0.6621; 0.9196 0.8414 0.6615; 0.5415 0.2310 0.6591; 0.9281 0.4708 0.6281; 0.5451 0.9728 0.5980; 0.0803 0.1017 0.5971; 0.4574 0.4870 0.5937; 0.0801 0.7331 0.5646; 0.4580 0.2321 0.5329; 0.9195 0.3646 0.5324; 0.5491 0.7468 0.5300; 0.9159 0.9955 0.5017; 0.0880 0.6334 0.4693; 0.5465 0.4917 0.4686; 0.4482 0.0074 0.4652; 0.0924 0.2564 0.4384; 0.9062 0.9100 0.4071; 0.4547 0.7602 0.4048; 0.5585 0.2638 0.3990; 0.9046 0.5304 0.3798; 0.0973 0.2022 0.3443; 0.4367 0.5388 0.3398; 0.5559 0.0217 0.3338; 0.1137 0.8333 0.3230; 0.8507 0.5430 0.2884; 0.3962 0.3167 0.2679; 0.8612 0.1371 0.2645; 0.3520 0.8161 0.2447", "H": "0.1045 0.9505 0.7605; 0.8011 0.2128 0.2391", "Zr": "0.7172 0.1950 0.7236; 0.7338 0.7233 0.7197; 0.2540 0.4586 0.6694; 0.2743 0.9825 0.6560; 0.7327 0.7100 0.6003; 0.7294 0.2473 0.5911; 0.2668 0.9725 0.5362; 0.2732 0.5051 0.5279; 0.7341 0.2293 0.4711; 0.7280 0.7674 0.4642; 0.2717 0.4902 0.4093; 0.2734 0.0317 0.3971; 0.7501 0.7579 0.3490; 0.7261 0.3053 0.3305; 0.2565 0.0488 0.2809; 0.2443 0.5861 0.2794"}}, "notes_on_the_results": {"doubts": ["The bare film leaves this phase, so the energy of the change from it includes that, and is only rough. "]}, "run_times": ["a crystal's r²SCAN+rVV10 relaxation in VASP, with steps from PET-MAD, 2 runs (12 atoms): 274 to 1,361 s each on 16 vCPUs (AMD EPYC).", "a crystal's r²SCAN+rVV10 relaxation in VASP, with steps from PET-MAD (12 atoms): 828 s on 8 vCPUs (AMD EPYC).", "a search of the faces with the learned potential PET-MAD, 5 runs (48 to 51 atoms): 303 to 480 s each on 16 vCPUs (AMD EPYC, Intel Xeon).", "a film's r²SCAN+rVV10 relaxation in VASP, with steps from PET-MAD, 16 runs (48 to 51 atoms): 408 to 2,165 s each on 16 vCPUs (AMD EPYC, Intel Xeon).", "relaxations with the learned potential PET-MAD, 6 runs (48 to 51 atoms): 47 to 184 s each on 8 vCPUs (AMD EPYC, Intel Xeon).", "a film's single points in VASP, in r²SCAN+rVV10, r²SCAN, PBEsol and the LDA, with Bader's charges by critic2, 2 runs (48 to 51 atoms): 510 to 710 s each on 16 vCPUs (Intel Xeon).", "a film's one-shot HSE06 single point in VASP, after one in r²SCAN+rVV10, 2 runs (48 to 51 atoms): 914 to 928 s each on 16 vCPUs (AMD EPYC, Intel Xeon).", "a film's HSE06 single point in VASP, after one in r²SCAN+rVV10, 2 runs (48 to 51 atoms): 4,757 to 7,898 s each on 32 vCPUs (AMD EPYC, Intel Xeon).", "a crystal's single points in VASP, in r²SCAN+rVV10, r²SCAN, PBEsol and the LDA, with Bader's charges by critic2, 2 runs (12 atoms): 148 to 180 s each on 8 vCPUs (AMD EPYC, Intel Xeon).", "a crystal's one-shot HSE06 single point in VASP, after one in r²SCAN+rVV10, 4 runs (12 atoms): 143 to 233 s each on 8 vCPUs (AMD EPYC, Intel Xeon).", "a crystal's HSE06 single point in VASP, after one in r²SCAN+rVV10, 4 runs (12 atoms): 728 to 1,358 s each on 32 vCPUs (AMD EPYC, Intel Xeon).", "a crystal's single points in VASP, in r²SCAN+rVV10, r²SCAN, PBEsol and the LDA, with Bader's charges by critic2, 2 runs (12 atoms): 179 to 240 s each on 16 vCPUs (AMD EPYC).", "a molecule's r²SCAN+rVV10 relaxation in VASP, and its single points in the other functionals (3 atoms): 457 s on 16 vCPUs (AMD EPYC)."]}